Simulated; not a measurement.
{"formula": "Ag6TaNbTe8", "space_group": "P-4m2", "property": "band gap under pressure", "method": {"name": "r²SCAN+rVV10, from cells of slightly less and more volume with the shape and atoms relaxed, at 0 K", "program": "dft", "known_error": "In our tests of r²SCAN on nine mostly stiff crystals without moments, the gap's dE/d ln V was on average 1.0 eV from the measured one and its dE/dP 7 meV per GPa, though a soft crystal's error per GPa can be many times that."}, "notes": ["The slopes leave out spin–orbit coupling, which can change them.", "The remaining notes are on the crystal's structure and ground state.", "r²SCAN+rVV10 puts Cu's and Ag's filled d levels too high, so such a compound's gap is typically 0.6 to 1.1 eV too narrow, and can close."], "caution": "Some of these results are doubtful; see the notes after them.", "values": {"gap_slope_with_pressure_meV_per_GPa": -20.4, "gap_slope_with_log_volume_eV": 0.46, "least_direct_gap_slope_with_log_volume_eV": null, "hydrostatic_bulk_modulus_GPa": 22.8}, "structure": {"cell": {"a": 8.978, "c": 6.342}, "sites": [["Ag", "1a", 0, 0, 0], ["Ag", "1b", 0.5, 0.5, 0], ["Ag", "4i", 0.2494, 0.2494, 0.5], ["Ta", "1c", 0.5, 0.5, 0.5], ["Nb", "1d", 0, 0, 0.5], ["Te", "4j", 0.2461, 0, 0.2536], ["Te", "4k", 0.2545, 0.5, 0.2548]], "relaxed_in": "r²SCAN+rVV10", "starting_structure": "a guess, made by putting other elements into another crystal's structure, and relaxing or resizing it with learned potentials"}, "ground_state": {"method": "r²SCAN+rVV10", "program": "dft", "energy_above_hull_meV_per_atom": 6, "band_gap_eV": 1.22, "band_gap_with_spin_orbit_eV": 1.12, "magnetic_order": "none"}, "notes_on_the_results": {"notes": ["With 2% less and more volume (steps of 0.02 in ln V), and the shape and atoms relaxed, the pressure changes by +0.48 and −0.43 GPa, which is a bulk modulus of 22.8 GPa. Each 1% of volume changes a by 0.33% and c by 0.33%.", "The r²SCAN+rVV10 gap changes by −11 meV when squeezed and by +8 meV when stretched, so dE/d ln V is 0.46 eV and dE/dP is −20.4 meV per GPa.", "The least direct gap is given no slope, since the cell folds the bands of a smaller one.", "A slope of under 1 eV in the volume is within the method's error, so even its sign is unsure."]}, "run_times": {"this_property": ["r²SCAN+rVV10 relaxation in a fixed cell, 5 runs (16 atoms, 72 k-points): from 17 s (1 step) to 39 s (4 steps) on 16 vCPUs (AMD EPYC), summing to 2.4 min.", "r²SCAN+rVV10 single point with band energies, 3 runs (16 atoms): from 15 s (24 k-points, bands at 34 k-points) to 26 s (24 k-points, bands at 35 k-points) on 16 vCPUs (AMD EPYC), summing to 62 s.", "Together these used 55 vCPU-minutes."]}}